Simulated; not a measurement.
{"formula": "PmCuOS", "space_group": "P4/nmm", "property": "band gap", "method": {"name": "HSE06, without phonons or spin–orbit coupling", "program": "our DFT code", "known_error": "In our tests on 80 compounds of Cu or Ag, HSE06 missed the measured gap by 0.35 eV on average, and was usually too narrow."}, "notes": ["Real 4f levels can lie within the gap, and absorb light below it.", "The remaining notes are on the crystal's structure and ground state.", "Pm is calculated as trivalent, with its 4f electrons held in the core, so their moment and levels are left out. Its PAW file is pslibrary's, regenerated with an added f projector that was set by agreement with VASP."], "structure": {"origin_choice": 2, "cell": {"a": 3.901, "c": 8.426}, "sites": [["Pm", "2c", 0.25, 0.25, 0.3559], ["Cu", "2a", 0.75, 0.25, 0], ["O", "2b", 0.75, 0.25, 0.5], ["S", "2c", 0.25, 0.25, 0.8341]], "relaxed_in": "r²SCAN", "starting_structure": "a calculated one from the Open Quantum Materials Database"}, "values": {"band_gap_eV": 2.85, "gap_type": "direct", "valence_top_at": "Γ", "conduction_bottom_at": "Γ", "least_direct_gap_eV": 2.85}, "ground_state": {"method": "r²SCAN", "program": "our DFT code", "energy_above_hull_meV_per_atom": 11, "band_gap_eV": 2.06, "magnetic_order_without_4f_moments": "none"}, "run_times": {"this_property": ["Our DFT code, HSE06 single point with band energies (8 atoms, 64 k-points, bands at 2 k-points): 37 s on 16 vCPUs (Intel Xeon)."]}}